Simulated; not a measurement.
{"formula": "MnAl2TiO6", "space_group": "R3", "property": "magnetocrystalline anisotropy and orbital moments", "method": {"name": "r²SCAN with spin–orbit coupling, in the projected form, by second variation", "program": "dft", "known_error": "On insulators with first-row d³ or high-spin d⁵ ions in our tests, it missed the measured anisotropy by up to 0.35 meV per magnetic atom. On eight of those in the DFT code, second variation missed by up to 0.13 meV, which was half of that crystal's measured value, and gave the wrong sign for one with a tiny anisotropy. r²SCAN has no unique form for spins that can tilt. On 60 random magnets with small cells, in the DFT code but with older PAW data and coarser k-meshes, the spin–orbit part in its multicollinear form, which we trust less, differed from the projected form's by a median of 21%, and had the other sign for 6. In the projected form, second variation came within 10% of self-consistent runs for 56 of the 58 of those that had both."}, "notes": ["The anisotropy is for 0 K, and includes the dipolar energy.", "An element's sites are numbered as they come in the structure.", "The remaining notes are on the crystal's structure and ground state.", "In our tests on oxides of divalent Mn or Ni, the gap in r²SCAN with a U was mostly too narrow, by up to 1.8 eV.", "r²SCAN+U can choose the wrong magnetic order, or give one to a crystal that really has none."], "caution": "Some of these results are doubtful; see the notes after them.", "structure": {"cell": {"a": 4.983, "c": 13.307}, "sites": [["Mn", "3a", 0, 0, 0], ["Al", "3a", 0, 0, 0.2199], ["Al", "3a", 0, 0, 0.7206], ["Ti", "3a", 0, 0, 0.514], ["O", "9b", 0.0294, 0.3421, 0.7936], ["O", "9b", 0.0717, 0.718, 0.2882]], "relaxed_in": "r²SCAN+U (U = 1.7 eV on Mn and 1.4 eV on Ti)", "starting_structure": "a calculated one from the Alexandria database"}, "values": {"anisotropy_constant_MJ_per_m3": -0.12, "anisotropy_energy_meV_per_magnetic_atom": -0.071, "easy_plane_at_right_angles_to": "c", "direction_is_clear_of_the_known_error": false}, "ground_state": {"method": "r²SCAN+U", "program": "dft", "energy_above_hull_meV_per_atom": 60, "magnetic_order": "antiferromagnetic"}, "notes_on_the_results": {"notes": ["In the calculated order, spins are parallel out to 4.98 Å, and opposed in all of the Mn–Mn pairs at 5.29 Å and in all at 7.27 Å. The real crystal's pattern can be another.", "Spin–orbit coupling is added to the collinear state by second variation. In r²SCAN the spin moments within atomic spheres are Mn ±4.05, O2 ±0.03 μB. This calculation leaves out the U, so its moments and gap differ from the ground state's. Without spin–orbit coupling, and on a rough k-mesh, the gap is about 1.9 eV.", "The spins come out lying in the plane at right angles to c. Along c they cost 0.071 meV per magnetic atom more, so K = −0.119 MJ/m³. In our tests on insulators semilocal functionals have missed by as much as this K, so which direction is easiest is in some doubt.", "In meV per magnetic atom, the energy along a less that along c is made of +0.016 from spin–orbit coupling in second variation and −0.087 from the dipolar fields between the atoms (without a sample's shape). Half the change in each element's spin–orbit energy is Mn +0.014, Al +0.000, Ti −0.001, O +0.003. That splits what two elements cause together equally between them, and would add up to the first part if second order were exact.", "Orbital moments projected on orthogonalised (Löwdin) atomic orbitals are all under 0.002 μB.", "The dipolar part is summed over the spin density of the run without spin–orbit coupling. It leaves out each atom's field on itself, taking an atom to be all the points that lie nearest to it. With touching spheres as the atoms, it would be −0.074 meV per magnetic atom, in place of −0.087.", "In its projected form, r²SCAN sees the spin density only along the direction that is being tested, so a tilt of the spins away from that direction has no exchange field.", "The finest k-mesh has 392 points, with a smearing of 0.05 eV. The directions are compared by their free energies at that smearing. The PAW data and the cutoff, of 594 eV, are the defaults of the DFT code."]}, "run_times": {"this_property": ["r²SCAN single point (20 atoms, 49 k-points, spin-polarised): 13 s on 4 vCPUs (Intel Xeon).", "NumPy and SciPy, dipolar sum over the spin density: 10 s on 4 vCPUs (Intel Xeon).", "r²SCAN single point with force-theorem magnetic anisotropy, continued from the converged state, 2 runs (20 atoms, 49 k-points, spin-polarised): 80 s and 3.2 min (392-point k-mesh for the non-self-consistent bands) on 4 vCPUs (Intel Xeon).", "Together these used 20 vCPU-minutes."]}}